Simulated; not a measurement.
{"formula": "Ba6RhPd2Au", "space_group": "R3", "property": "Bader charges", "method": {"name": "r²SCAN, with Bader's analysis of the density", "program": "our DFT code", "known_error": "In our tests on over 100 crystals, our DFT code's and VASP's mean charges of an element differed by 0.01 e in the median, and by about 0.3 e at most, in perchlorates, where our DFT code's match a calculation with all the electrons."}, "notes": ["A Bader charge is not an oxidation state: in a salt it's usually smaller, and in an alloy it also counts how the atoms share the space.", "Our own script averages the atoms' charges, and gives any maximum of the density on a bond between two like atoms of a non-metal or metalloid to those atoms.", "The values leave out spin–orbit coupling."], "caution": "Some of these results are doubtful; see the notes after them.", "values": {"mean_charges_e": null}, "structure": {"cell": {"a": 7.859, "c": 22.404}, "sites": [["Ba", "9b", 0.003, 0.3268, 0], ["Ba", "9b", 0.0081, 0.693, 0.8398], ["Rh", "3a", 0, 0, 0.9219], ["Pd", "3a", 0, 0, 0.2535], ["Pd", "3a", 0, 0, 0.7474], ["Au", "3a", 0, 0, 0.4233]], "relaxed_in": "r²SCAN", "starting_structure": "a calculated one from the Alexandria database"}, "ground_state": {"method": "r²SCAN", "program": "our DFT code", "energy_above_hull_meV_per_atom": 43, "magnetic_order": "ferromagnetic", "kind_of_order_is_decided_in_this_method": false}, "notes_on_the_results": {"notes": ["A run for this analysis departs from the ground state's: a moment differs by 0.38 μB. So one of the two isn't converged, or they are in different states. For that reason its figures, which follow, don't count as the crystal's values.", "Bader charges, in e, as each element's mean: Ba +1.03, Rh −1.78, Pd −1.52 and Au −1.35.", "The atoms' regions have mean volumes, in Å³, of: Ba 36.9, Rh 42.9, Pd 43.8 and Au 47.4.", "The remaining notes are on the crystal's structure and ground state.", "The magnetic order is undecided, since no order with opposed spins was tried. DFT often gives a metal weak moments that the real one lacks, so this one's may not be real."]}, "run_times": {"this_property": ["Our DFT code, r²SCAN single point with Bader charges (10 atoms, 245 k-points, spin-polarised): 93 s on 16 vCPUs (AMD EPYC)."]}}